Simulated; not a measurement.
{"formula": "CsNbOBr4", "space_group": "C2", "property": "relaxed structure and formation energy", "method": {"name": "r²SCAN+rVV10", "program": "dft"}, "notes": ["The hull is built from a list of measured and predicted phases of these elements, in the same method. Most of those were relaxed by a learned potential and then loosely by DFT, which in a few left the potential's cell as it was.", "In our tests the cohesive energies of 22 transition metals missed by 0.4 eV per atom on average, and a compound carries its elements' errors in proportion.", "A label such as Br1 counts that element's sites, in the structure's order.", "The formation energy is relative to bcc Cs, bcc Nb, O₂ molecules and solid Br₂.", "Our list of phases has no other structure of this formula, so none was compared.", "The gap of a halide in r²SCAN+rVV10 is typically 25 to 35% too narrow, by our tests."], "values": {"formation_energy_eV_per_atom": -1.728, "energy_above_hull_meV_per_atom": 14, "cohesive_energy_eV_per_atom": 4.06, "band_gap_eV": 2.14, "gap_is_direct": false, "least_direct_gap_eV": 2.18, "density_g_per_cm3": 4.52, "volume_Å3_per_atom": 29.45, "magnetic_order": "none", "dimensions_of_bonding": 3, "is_polar": true, "nearest_neighbours_Å": {"Nb–O": 1.75, "Nb–Br": 2.54, "Cs–Br": 3.53}, "neighbours": {"Cs": "10 Br (8 at 3.53 to 3.68 and 2 at 4.23 Å) and 2 Cs at 4.06 Å", "Nb": "2 O at 1.75 and 2.31 Å and 4 Br (2 at 2.54 and 2 at 2.58 Å) [NbO₂Br₄ octahedron, uneven bonds, angles 83 to 97°]", "O": "2 Nb at 1.75 and 2.31 Å (180° apart)", "Br1": "1 Nb at 2.54 Å and 2 Cs at 3.53 and 3.56 Å", "Br2": "1 Nb at 2.58 Å and 3 Cs (1 at 3.66, 1 at 3.68 and 1 at 4.23 Å)"}, "shortest_distances_of_other_pairs_Å": {"Cs–O": 4.17}, "lowest_mixture_of_other_formulas": [{"formula": "Cs2Nb3O5Br7", "space_group": "C2/c", "share_of_atoms": 0.486, "formation_energy_eV_per_atom": -2.094, "structure_is_by_analogy": true}, {"formula": "CsNbBr6", "space_group": "C2/c", "share_of_atoms": 0.457, "formation_energy_eV_per_atom": -1.329, "structure_is_from": "Alexandria"}, {"formula": "CsBr", "space_group": "Pm-3m", "share_of_atoms": 0.057, "formation_energy_eV_per_atom": -2.06, "structure_is_from": "the Materials Project"}], "energy_above_that_mixture_meV_per_atom": 14}, "structure": {"cell": {"a": 12.97, "b": 4.059, "c": 8.337, "beta": 110.05}, "sites": [["Cs", "2a", 0, 0, 0], ["Nb", "2b", 0, 0.571, 0.5], ["O", "2b", 0, 1.0024, 0.5], ["Br", "4c", 0.1421, 0.4937, 0.3566], ["Br", "4c", 0.1534, 0.4975, 0.7914]], "relaxed_in": "r²SCAN+rVV10", "before_relaxation": {"source": "a calculated one, made by putting other elements into a structure from the Materials Project or the Crystallography Open Database and relaxing it with the learned potential PET-OMat", "space_group": "C2", "cell": {"a": 14.347, "b": 4.269, "c": 8.408, "beta": 107.6}, "sites": [["Cs", "2a", 0, 0, 0], ["Nb", "2b", 0, 0.5796, 0.5], ["O", "2b", 0, 0.9943, 0.5], ["Br", "4c", 0.1313, 0.4931, 0.3538], ["Br", "4c", 0.1347, 0.4961, 0.781]]}}, "notes_on_the_results": {"notes": ["DFT reaches this structure both by itself and after a learned potential has taken the relaxation's first steps. No distortion of lower symmetry was looked for, except any that an order of spins or orbitals brings, so the crystal may be unstable against one.", "Through its 2 O and 4 Br, Nb shares corners with 2 Nb (Nb–O–Nb 180°). That count leaves out Cs.", "The crystal's strongest bonds, judged by their lengths, formed layers before its relaxation, and now form a three-dimensional network. A bond that joins them, Cs–Br, has shortened from 5.00 to 4.23 Å.", "The relaxed crystal is itself among the listed phases, one from OQMD.", "No moments survive from a start with parallel spins.", "The band gap is indirect, from the zone-boundary point k = (1, 0, −0.5) to Γ. The least direct gap lies at Γ. Here k is in the reciprocal axes of the conventional cell."], "on_the_method": {"known_error": "On compounds with a large volume per atom in our tests, it missed measured formation enthalpies by 0.06 eV per atom and volumes by 1.7% on average. Its competing phases and elements may have used any of our builds. Put on one zero, their energies agreed within 0.13 meV per atom in nine of ten, but about one magnetic run in fifty ended in another state."}}, "run_times": {"relaxation_and_ground_state": ["r²SCAN+rVV10 single point, 2 runs (7 atoms, spin-polarised): 12 s (36 k-points) and 13 s (60 k-points) on 4 vCPUs (AMD EPYC).", "r²SCAN+rVV10 relaxation, 2 runs (7 atoms): 7 s (200 k-points, 2 steps) and 12 s (60 k-points, 8 steps) on 16 vCPUs (AMD EPYC).", "r²SCAN+rVV10 relaxation, 2 runs (7 atoms): 6 s (36 k-points, 2 steps) and 15 s (30 k-points, 7 steps) on 4 vCPUs (AMD EPYC).", "r²SCAN+rVV10 single point with band energies, 3 runs (7 atoms, 60 k-points): from 7 s (bands at 26 k-points) to 14 s (bands at 87 k-points) on 4 vCPUs (AMD EPYC), summing to 29 s.", "Together these used 10 vCPU-minutes."]}}